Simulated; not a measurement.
{"formula": "CoS2", "space_group": "Pa-3", "property": "relaxed structure and ground state", "method": {"name": "optB86b-vdW", "program": "VASP 6.6.1", "in_general": "The crystal is relaxed with density functional theory in VASP, a plane-wave PAW code, using optB86b-vdW, a nonlocal van der Waals functional, with spin. DFT starts from a learned potential's guess (PET-MAD or PET-OMat) where that lies near the starting structure, and from the starting structure too where the guess goes far. A few collinear magnetic orders are tried wherever a moment survives, and the relaxation keeps the starting symmetry unless such an order lowers it. All this is at 0 K, for perfectly ordered crystals, without zero-point energy, spin–orbit coupling or a Hubbard U. VASP gives the energies, forces and stresses, and our own optimiser moves the atoms and the cell, with the stress corrected for the finite cutoff.", "caveats": ["This functional's exchange is a GGA's, which makes a magnetic insulator's gap far too narrow, or closes it. In our test rev-vdW-DF2 gave NiCl₂ 1.0 eV, where HSE06 gave 4.2.", "The ground state's runs didn't search the filling of the open d or f shell, so a state of lower energy, perhaps with a gap, may have been missed."]}, "notes": ["This functional's exchange is a GGA's, which makes a magnetic insulator's gap far too narrow, or closes it. In our test rev-vdW-DF2 gave NiCl₂ 1.0 eV, where HSE06 gave 4.2."], "structure": {"cell": {"a": 5.476}, "sites": [["Co", "4a", 0, 0, 0], ["S", "8c", 0.3858, 0.3858, 0.3858]], "relaxed_in": "optB86b-vdW", "starting_structure": "a measured one from the Crystallography Open Database", "before_relaxation": {"space_group": "Pa-3", "cell": {"a": 5.538}, "sites": [["Co", "4a", 0, 0, 0], ["S", "8c", 0.3899, 0.3899, 0.3899]]}}, "values": {"volume_Å3_per_atom": 13.69, "density_g_per_cm3": 4.98, "formation_energy_eV_per_atom": -0.475, "band_gap_eV": 0.0, "magnetic_order": "ferromagnetic", "net_spin_moment_μB_per_formula_unit": 0.98, "largest_atomic_spin_moment_μB": 0.87}, "measured": ["Measured at an unlisted temperature: a = 5.538 Å (Nowack et al., Acta Crystallographica B, 1991; COD 9007682). The relaxed volume is 3.3% smaller. In the measured cell, the relaxed fractional coordinates put every atom within 0.04 Å of its measured place."], "notes_on_the_results": {"notes": ["Relaxed CoS₂: space group Pa-3, 12 atoms in the primitive cell, 13.69 Å³ per atom, 4.98 g/cm³", "Neighbours: Co has 6 S at 2.29 Å [CoS₆ octahedron, angles 86 to 94°]. S has 1 S at 2.17 Å and 3 Co at 2.29 Å. The shortest Co–Co distance is 3.87 Å.", "Formation energy: −0.475 eV per atom, from ferromagnetic hcp Co (space group P6_3/mmc) and orthorhombic S₈ (space group Fddd).", "Magnetism: ferromagnetic, with a net moment of 0.98 μB per formula unit (μ₀M = 0.279 T). The moments within atomic spheres, whose radii are about 0.4 of each atom's shortest bond and so grow with it, are Co 0.87, S 0.04 μB.", "This is the lowest state found from 13 collinear starts. On the structure relaxed from parallel spins, rougher runs with fewer k-points give the states these energies in meV per Co, by the share of Co–Co pairs that are opposed: parallel, 0; 1/3 at 3.87 Å and 1/3 at 5.48 Å (0.7 μB on Co), +23; 1/4 at 3.87 Å and half at 5.48 Å (0.7 μB on Co), +26; half at 3.87 Å and 2/3 at 5.48 Å (0.6 μB on Co), +40. With each relaxed and with the full k-points, the best other state, which has no moments, lies 28 meV per Co higher. An order that turns over less often, as with two layers up and two down, or unevenly, as with one spin in four, lies closer to parallel spins, at +22 meV per Co with the full k-points, but isn't counted as the best other state. The list leaves out further states, from +43 up.", "Band gap (optB86b-vdW): none, so it is a metal. The density of states at the Fermi level, averaged over about 0.1 eV, is 0.39 per eV per atom. Its spin polarisation is 74%, in favour of the majority spin. It isn't a half-metal: the minority spin has a gap of 1.11 eV, but the Fermi level lies 0.20 eV above it."]}, "run_times": {"this_calculation": ["VASP, optB86b-vdW single point, 9 runs (12 atoms): from 36 s (128 k-points, light settings) to 16 min (250 k-points, spin-polarised) on 16 vCPUs (AMD EPYC), summing to 30 min.", "VASP, optB86b-vdW single point, 9 runs (spin-polarised): from 4.0 min (24 atoms, 64 k-points, light settings) to 7.6 min (24 atoms, 216 k-points) on 32 vCPUs, summing to 49 min.", "The learned potential PET-OMat, finite-difference Hessian to precondition DFT's relaxation, 9 runs: from 8 s to 17 s (both of those: 12 atoms) on 4 vCPUs (AMD EPYC), summing to 90 s.", "VASP, optB86b-vdW relaxation, 8 runs (12 atoms): from 4.0 min (250 k-points, spin-polarised, 3 steps) to 22 min (250 k-points, spin-polarised, 5 steps) on 16 vCPUs, summing to 86 min.", "VASP, optB86b-vdW relaxation (24 atoms, 64 k-points, spin-polarised, 5 steps): 16 min on 32 vCPUs (Intel Xeon).", "VASP, optB86b-vdW single point with band energies (12 atoms, 432 k-points, bands at 78 k-points, spin-polarised): 5.1 min on 16 vCPUs (AMD EPYC).", "Together these used 67 vCPU-hours."]}}